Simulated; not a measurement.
{"formula": "Rb2Pd3Se4", "space_group": "Fddd", "property": "point defect", "of": {"defect": "F on Se's site"}, "method": {"name": "r²SCAN+rVV10 supercell at one k-point, searched from several starting structures in PBEsol, corrected for its size, and set against HSE06's band edges", "program": "VASP 6.6.1, with our DFT code for the band edges and the permittivity, and pydefect 0.10.1 for the correction"}, "notes": ["Charges from +1 to −1 were calculated, in a supercell of 54 atoms whose images lie 11.0 Å apart. There, at one mean-value k-point, away from Γ, VASP relaxed twelve defect structures with PBEsol, and then, with r²SCAN+rVV10, the best at each charge that the defect held. A relaxation stops, often at its first step in the second functional, once it is predicted to gain under 4 meV more in the first or 8 meV in the second, and that gain is counted. One that runs out of steps may have up to 50 meV left. The size correction (after Kumagai and Oba) uses a static permittivity of 8.7 to 10.7 by axis.", "F₂ is taken as no richer than at 1000 K and 1 bar, and all else is at 0 K.", "Only the nearest neighbours are listed, so longer bonds may be left out."], "caution": "The crystal's structure or ground state is in some doubt; see the notes after the results.", "structure": {"origin_choice": 2, "cell": {"a": 6.36, "b": 11.051, "c": 26.861}, "sites": [["Rb", "16g", 0.125, 0.125, 0.5502], ["Pd", "8a", 0.125, 0.125, 0.125], ["Pd", "16g", 0.125, 0.125, 0.3746], ["Se", "32h", 0.1217, 0.2914, 0.0637]], "relaxed_in": "r²SCAN+rVV10", "starting_structure": "a calculated one from the Materials Project"}, "values": {"host_band_gap_eV": 1.63, "stable_charges": [1, 0, -1], "transition_levels": [{"charges": "+1/0", "above_valence_band_eV": 0.71, "below_conduction_band_eV": 0.92}, {"charges": "0/-1", "above_valence_band_eV": 1.28, "below_conduction_band_eV": 0.35}], "formation_energy_with_fermi_level_at_valence_band_top_eV": {"+1": 1.41, "0": 2.12, "-1": 3.4}, "formation_energy_with_fermi_level_in_mid_gap_eV": 2.12, "growth_for_these_energies": {"favours_the_defect": "most", "chemical_potentials_from_elements_at_0_K_eV": {"F": -3.7, "Se": -0.71}, "in_equilibrium_with": ["solid Pd₁₇Se₁₅ from the Materials Project", "solid RbF from the Materials Project", "solid Pd₇Se₄ from the Materials Project"]}, "unpaired_electrons": {"+1": 0, "0": 1, "-1": 0}, "capture_of_a_carrier": {"charge_before": 1, "captures": "electron", "zero_phonon_line_eV": 0.92, "relaxation_energy_eV": 0.28, "mean_phonon_energy_meV": 12, "huang_rhys_factor": 22.8, "classical_barrier_to_nonradiative_capture_eV": 0.38, "emission_peak_if_radiative_eV": 0.65, "emission_width_at_300_K_eV": 0.28}}, "ground_state": {"method": "r²SCAN+rVV10", "program": "our DFT code", "energy_above_hull_meV_per_atom": 0, "magnetic_order": "none"}, "notes_on_the_results": {"notes": ["Aligned by the mean electrostatic potential, HSE06's valence-band top lies 0.32 eV below r²SCAN+rVV10's, and its conduction-band bottom 0.27 eV above r²SCAN+rVV10's, whose gap is 1.04 eV with the supercell's settings. Unless it is said below, a deep level stays put while those edges move, so its depth changes by that edge's shift.", "At a charge of +1, it has 3 Pd at 2.25 to 2.32 Å, where Se had 3 Pd at 2.47 Å, and lies 0.3 Å off the site. At a charge of 0, with one unpaired electron and 42% of the atoms' spin on one Pd, it has 2 Pd at 2.23 to 2.33 Å and 2 Rb at 2.91 to 2.94 Å, where Se had 3 Pd at 2.47 Å (of which 1 Pd is now 3.13 Å away), and lies 0.8 Å off the site. At a charge of −1, it has 2 Pd at 2.26 to 2.46 Å and 2 Rb at 2.77 Å, where Se had 3 Pd at 2.47 Å (of which 1 Pd is now 3.42 Å away), and lies 0.9 Å off the site.", "At a charge of +1 the defect can capture an electron from the conduction-band bottom, which frees 0.92 eV. The atoms then move, by 6.5 amu^½ Å in mass-weighted distance, and give 0.28 eV to phonons, so the emission peaks at 0.65 eV. Of that relaxation, 0.06 eV is the correction for the cell's size, mostly for the ions' polarisation beyond it. The motion and its forces are only those within the cell. By the forces that set off that motion, the phonons' mean energy is 12 meV, and so the Huang–Rhys factor is 23. That makes the band 0.14 eV wide at half its height in the cold, and 0.28 eV at 300 K. The two states' parabolas cross 0.38 eV up, which is the classical barrier to capture without light. Any error in HSE06's gap passes into these energies. Stiff modes rule the phonons' mean energy, so the Huang–Rhys factor is a lower bound. In our tests in GaN, this method's emission peaks were 0.15 to 0.9 eV too low.", "The remaining notes are on the crystal's structure and ground state.", "At its size, the gap in r²SCAN+rVV10 is typically 20 to 40% too narrow, by our tests, and can be under half the real one."], "on_the_method": {"known_error": "Twenty donors' levels were 0.15 eV from measured ones on average, but the seven deeper than 0.1 eV were 0.4 off and the worst 1.4; formation energies were 0.5 eV off for Schottky and Frenkel pairs, nearly all in halides, and a like calculation of neutral oxygen vacancies was 0.8 eV off."}}, "run_times": {"this_property": ["Our DFT code, r²SCAN single point, 2 runs (18 atoms): 17 s (20 k-points) and 32 s (96 k-points) on 4 vCPUs (AMD EPYC).", "Our DFT code, r²SCAN single point with band energies, 3 runs (18 atoms, 20 k-points): from 12 s (bands at 34 k-points) to 15 s (bands at 43 k-points) on 16 vCPUs (AMD EPYC), summing to 40 s.", "Our DFT code, HSE06 single point with band energies (18 atoms, 50 k-points, bands at 4 k-points): 5.9 min on 32 vCPUs (AMD EPYC).", "Our DFT code, r²SCAN single point with band energies (18 atoms, 75 k-points, bands at 4 k-points): 14 s on 4 vCPUs (AMD EPYC).", "Our DFT code, r²SCAN DFPT Γ-point phonons, permittivity and Born charges with their ground state (18 atoms, 75 k-points, further k-points of its own for the field's response): 2.0 min on 16 vCPUs (AMD EPYC).", "pydefect, finite-size charge corrections, 12 runs: 1 to 3 s each on 4 vCPUs (AMD EPYC), summing to 24 s.", "Its runs, timed or not, include those on the perfect crystal, and any on an element, but not those behind its hull of competing phases."]}}